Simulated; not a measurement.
{"fragment": "CH3CC", "formula": "C3H3", "face": "Al₃Sc(111)", "about": "Part of a network of reactions for the thermal atomic layer deposition of Al3Sc on itself. The slab was cut from the crystal at rev-vdW-DF2's lattice (a = 4.094 Å), and is 7.3 Å thick, with its lowest 50% of atoms held and Al and Sc outermost. In rev-vdW-DF2 it had the lowest surface energy of 9 endings of 5 low-index faces that aren't polar, each in its smallest cell, at chemical potentials midway between those of the film's equilibria with its two neighbouring solids. In rev-vdW-DF2's tests of this slab with Cl, CO and an adatom, a finer k-mesh than the energies' moved an energy of adsorption by up to 0.03 eV (2.3%), a wider cell (where the site was the same) by 0.04 eV (2.8%), and more held layers by 0.11 eV (7.6%), where the percentages are of those energies' mean size.", "method": "Plane-wave PAW DFT. rev-vdW-DF2 made the structures and vibrations, from starts that learned potentials proposed, and r²SCAN+rVV10, optB88-vdW and RPBE are single points on those structures. optB88-vdW is close kin to rev-vdW-DF2, so their agreement shows little, and RPBE has no dispersion, so it binds large fragments too weakly. A star marks what is adsorbed. Each fragment is alone in its cell on a clean face, where a film that grows is crowded and rough. Energies are electronic, with no zero-point energy unless they say so. The slab is Al48Sc16, with its lowest 32 atoms held, in a cell of 1.16 nm² by 25 Å, with a dipole correction. Its k-mesh is 2×2 shifted for structures and 3×3 shifted for energies, which are extrapolated from a Gaussian smearing of 0.2 eV. Each energy had a search for lower electronic states. rev-vdW-DF2's also tested for a magnet, and the other methods have spin only where it found one. Free molecules and solids were relaxed in rev-vdW-DF2 too, in cells and meshes of their own, and each method has one cutoff for them and the slab. Atoms count as bonded within 1.22 times the sum of their covalent radii plus 0.1 Å, and hollows of different stacking aren't told apart. Wavenumbers are with the slab held still, so by the reduced mass the stretch of a bond to one of its atoms is too low, by up to about half where that atom is much the lighter.", "search": "The learned potential PET-MAD relaxed 112 starts, which were made by docking it at random sites. It then tried 64 changes to the lowest. Another learned potential relaxed 144 more starts. DFT relaxed 2 of the proposed structures.", "known_errors": ["Against 9 binding energies of H, O and small molecules on Ru, Rh and Ir, derived from measurements, the mean absolute error was 0.33 eV (29% of the mean size) in rev-vdW-DF2, 0.49 (43%) in r²SCAN+rVV10, 0.33 (29%) in optB88-vdW and 0.29 (25%) in RPBE. In rev-vdW-DF2, all of them were too strong. RPBE's error is mostly that of NH₃ and two alkanes, which it binds too weakly or not at all. In rev-vdW-DF2, 7 differences between them of over 0.2 eV (0.61 on average) were 25% off, and 100% had the right sign. So rev-vdW-DF2 missed our pass mark (0.2 eV and 25%, with differences under 50% off and 85% right in sign). Trends between faces are barely tested. No measured case had a halogen, a precursor or a large ligand, or was on Mo or a compound.", "A random 75 early fragments were searched again, about three times as hard and from another seed. In rev-vdW-DF2 that found a state over 0.1 eV lower (3% of a mean formation energy) in 6 of them, by at most 0.8 eV. The larger ones among them had had about 50 to 65 starts on PET-MAD, where later ones have 112."], "formation_energy_eV": {"reaction": "3 CH4(g) → CH3CC* + 4.5 H2(g)", "rev-vdW-DF2": 3.38, "r²SCAN+rVV10": 3.67, "optB88-vdW": 3.27, "RPBE": 4.42, "range": "1.15 eV, 31% of their mean size (0.40 eV without RPBE)", "signs": "agree"}, "in_rev-vdW-DF2": {"bonded": "C to 3 Al and 1 Sc; C to 2 Al and 1 Sc", "bonds_to_the_slab_Å": {"C1–Al(s)": [1.96, 2.08, 2.09], "C1–Sc(s)": [2.45], "C2–Al(s)": [2.08, 2.08], "C2–Sc(s)": [2.35]}, "own_bonds_Å": {"C1–C2": 1.48, "C2–C3": 1.52, "C3–H4": 1.11, "C3–H5": 1.1, "C3–H6": 1.11}, "bader_charge_e": -2.84, "bader_charges_e": {"C1": -1.81, "C2": -1.03, "C3": 0.02, "H4": -0.0, "H5": -0.01, "H6": -0.0}, "work_function_eV": {"clean": 4.43, "with_it": 4.19}, "d_band_centre_of_the_bonded_atoms_when_clean_eV": 1.93, "largest_move_of_a_slab_atom_Å": 0.42, "wavenumbers_cm-1": "124 143 171 252 400 421 486 497 856 976 1029 1121 1344 1413 1415 2883 2939 2962", "poses_and_their_eV_above_it_on_the_structures_mesh": [["C to 3 Al and 1 Sc; C to 2 Al and 1 Sc", 0.0], ["C to 2 Al and 1 Sc; C to 1 Al and 1 Sc", 0.17]], "structure_Å": "C1 0.00 0.00 0.10; C2 0.01 1.22 0.94; C3 0.00 1.13 2.45; H4 0.88 0.57 2.82; H5 0.01 2.12 2.93; H6 -0.90 0.60 2.81; Sc(s) 0.02 0.07 -2.35; Al(s) 0.03 -1.95 -0.02; Al(s) -1.72 1.13 -0.22; Al(s) 1.75 1.11 -0.20; Sc(s) 0.02 3.34 -0.08"}, "run_times": ["a search for a fragment's poses with the learned potential PET-MAD (70 atoms): 343 s on 16 vCPUs (AMD EPYC).", "relaxations with a learned potential, and not DFT (70 atoms): 14 s on one shared H100.", "rev-vdW-DF2 relaxation of a slab, 3 runs (64 to 70 atoms): 17 to 177 s each on 16 vCPUs (AMD EPYC, Intel Xeon).", "rev-vdW-DF2 single point on a slab, with a search for lower electronic states, 3 runs (64 to 70 atoms): 14 to 422 s each on 16 vCPUs (AMD EPYC, Intel Xeon).", "r²SCAN+rVV10 single point on a slab, with a search for lower electronic states, 2 runs (64 to 70 atoms): 59 to 623 s each on 16 vCPUs (AMD EPYC, Intel Xeon).", "optB88-vdW single point on a slab, with a search for lower electronic states, 2 runs (64 to 70 atoms): 23 to 39 s each on 16 vCPUs (AMD EPYC).", "RPBE single point on a slab, with a search for lower electronic states, 2 runs (64 to 70 atoms): 12 to 23 s each on 16 vCPUs (AMD EPYC).", "rev-vdW-DF2 force constants of an adsorbate by finite differences in the DFT code (70 atoms): 278 s on 16 vCPUs (AMD EPYC)."]}